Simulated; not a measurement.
{"molecule": "MoO2H", "what": "The cross section and rate for the ionisation of hydridodioxomolybdenum by electrons, with its polarisability, in the gas", "formula": "HMoO2", "about": "Each species is calculated as one molecule in vacuum, in its lowest form found. Molecules are chosen to fill series, and some have never been made.", "series": ["The ions of MO2H, in the gas", "The ions of MoO2X, in the gas", "The ions of MoOₙH, in the gas", "The ions of MoO2Hₙ, in the gas"], "method": {"structure": "The lowest form found of the neutral, a doublet, from starts that the learned potential OrbMol-v2 proposed. It was relaxed in ωB97X-D3(BJ), in PySCF.", "cross_section": "The binary-encounter-Bethe (BEB) model of Kim and Rudd (Phys. Rev. A 50, 3954), a formula with no fitted constant, on the binding and kinetic energies of Hartree–Fock orbitals from PySCF 2.15.1. Those are in def2-TZVP. The level with the largest share (86%) of the orbital that ωB97X-D3(BJ)'s ion lacks is moved to ωB97M-V's vertical ionisation energy, as is any that lies above that, and the others keep Hartree–Fock's energies, which are often too deep. The rates depend strongly on those levels, so they're rougher than the peak. It's the total over all the ions that a collision gives, but leaves out excitation followed by autoionisation. Orbitals of like energies are listed together. Atoms beyond Ne have that basis uncontracted, and SBKJC core potentials, after Huo and Kim (Chem. Phys. Lett. 319, 576). Ionisation from those cores is left out.", "on_G₀W₀'s_levels": "The same sum, on ωB97X-D3(BJ)'s orbitals in that basis, with their binding energies from PySCF's G₀W₀ (density-fitted, by analytic continuation), and with no level moved. Each estimates a band of the photoelectron spectrum, without spin–orbit coupling, though beyond about 20 eV a real band often breaks up into satellites. Levels that DFT puts deeper than 40 eV only keep DFT's energies, and are marked so. A level's make-up is Löwdin's, in the free atoms' orbitals. Each spin has levels of its own, which only roughly stand for the ion's multiplets.", "dipole_and_polarisability": "ωB97M-V without its VV10 term, in PySCF, with all electrons in x2c-TZVPPall and diffuse functions. The polarisability is the electronic part alone, from the dipole in small static fields."}, "checks_against_measurements": ["On 1 measured peak cross section of a transition metal's compound, BEB on Hartree–Fock's levels is off by 0.30 Å² (2.0%), but that is too few to judge. BEB on G₀W₀'s levels is off by 9.7%.", "The rates, and the cross sections away from the peak, aren't checked.", "On 23 measured first photoelectron bands of transition metals' compounds (mostly closed shells), G₀W₀ is off by a mean of 0.25 eV (2.6%) and at most 0.7 eV, which passes the limit of 5% that was set beforehand. Their deeper levels aren't checked.", "On 16 measured polarisabilities (of hydrides, halides, three metallocenes and OsO4), ωB97M-V is off by a mean of 0.31 Å³ (3.6%), which passes the limit of 6% that was set beforehand, as do its trends. It had no case like this one, so this counts as unchecked."], "vertical_ionisation_energy_eV": {"ωB97M-V": 9.33, "PBE0-D3(BJ)": 9.33, "r²SCAN-D4": 9.22, "B2GP-PLYP-D3(BJ)": 8.88, "CCSD(T)": 9.04}, "Hartree–Fock_orbitals_[binding_eV,kinetic_eV,electrons]": [[10.9, 51.5, 1, "moved to the ionisation energy"], [12.2, 36.7, 1], [12.7, 61.1, 1], [13.1, 26.3, 1], [13.6, 64.9, 1], [14.1, 42.0, 1], [14.4, 62.4, 1], [14.6, 50.9, 1], [15.2, 55.4, 2], [15.5, 56.4, 1], [16.3, 63.7, 2], [16.7, 56.6, 2], [33.3, 81.9, 2], [34.3, 84.1, 2], [51.9, 51.5, 1], [53.2, 50.2, 1], [54.8, 50.0, 2], [55.6, 49.6, 2], [84.6, 33.0, 1], [86.4, 32.8, 1], [560.4, 794.6, 4]], "BEB_cross_section_Å²": {"10 eV": 0.0372, "12 eV": 0.155, "15 eV": 0.619, "20 eV": 2.13, "30 eV": 4.38, "50 eV": 6.34, "70 eV": 6.99, "100 eV": 7.11, "200 eV": 6.05, "500 eV": 3.77, "1000 eV": 2.34}, "its_peak": {"eV": 90, "Å²": 7.13}, "BEB_rate_coefficient_for_Maxwellian_electrons_m³_per_s": {"kT = 2 eV": {"value": 1.1e-16, "with_the_methods'_highest_and_lowest_ionisation_energies": [1.1e-16, 1.4e-16]}, "kT = 3 eV": {"value": 1e-15, "with_the_methods'_highest_and_lowest_ionisation_energies": [1e-15, 1.1e-15]}, "kT = 5 eV": {"value": 7.5e-15, "with_the_methods'_highest_and_lowest_ionisation_energies": [7.5e-15, 7.8e-15]}, "kT = 10 eV": {"value": 4.3e-14, "with_the_methods'_highest_and_lowest_ionisation_energies": [4.3e-14, 4.4e-14]}}, "on_G₀W₀'s_levels": {"G₀W₀_levels_[binding_eV,kinetic_eV,electrons,make-up]": [[9.2, 49.4, 1, "53% Mo 4d, 29% O 2p"], [11.7, 66.2, 2, "98% O 2p"], [11.9, 33.4, 2, "48% H 1s, 38% O 2p"], [12.7, 64.6, 1, "77% O 2p"], [13.1, 60.7, 1, "61% O 2p, 29% Mo 4d"], [13.3, 48.2, 1, "48% O 2p, 35% Mo 4d"], [13.6, 52.7, 2, "56% O 2p, 38% Mo 4d"], [13.9, 54.8, 1, "63% O 2p, 36% Mo 4d"], [14.4, 64.3, 2, "63% O 2p, 27% Mo 4d"], [14.7, 55.9, 2, "61% O 2p, 34% Mo 4d"], [28.3, 84.6, 4, "82% O 2s"], [47.5, 50.4, 3, "97% Mo 4p", "DFT's"], [48.6, 49.5, 3, "93% Mo 4p", "DFT's"], [74.9, 33.1, 2, "96% Mo 4s", "DFT's"], [523.9, 793.9, 4, "100% O 1s", "DFT's"]], "BEB_cross_section_Å²": {"10 eV": 0.0457, "12 eV": 0.196, "15 eV": 1.06, "20 eV": 2.96, "30 eV": 5.43, "50 eV": 7.56, "70 eV": 8.23, "100 eV": 8.28, "200 eV": 6.96, "500 eV": 4.29, "1000 eV": 2.65}, "its_peak": {"eV": 86, "Å²": 8.34}, "BEB_rate_coefficient_for_Maxwellian_electrons_m³_per_s": {"kT = 2 eV": 1.7e-16, "kT = 3 eV": 1.5e-15, "kT = 5 eV": 1e-14, "kT = 10 eV": 5.5e-14}, "agreement": "Its first level, at 9.23 eV, is 1% below ωB97M-V's vertical ionisation energy. Its peak is 17% above that on Hartree–Fock's levels, and its rate at kT = 3 eV is 46% above theirs."}, "in_ωB97M-V": {"dipole_moment_D": 3.68, "mean_polarisability_Å³": 7.05}, "atoms_in_ωB97X-D3(BJ)_Å": "Mo 0.000 0.000 0.000; O 1.223 -0.914 -0.677; O 0.443 1.601 0.169; H -0.331 -0.627 1.566", "run_times": ["ωB97X-D3(BJ) relaxations of a neutral species, with its vibrations, and its single points in four functionals and with spin–orbit coupling, and its ions at that structure, its Hartree–Fock orbitals and its dipole in small fields, in PySCF (4 atoms): 285 s on 4 vCPUs (AMD EPYC).", "ωB97X-D3(BJ) single points of a neutral and its cation, with the neutral's Hartree–Fock orbitals and G0W0 levels, in PySCF (4 atoms): 42 s on 4 vCPUs (Intel Xeon)."]}